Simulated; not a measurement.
{"series": "HCOOH* → CHOH* + O* on Mo(110)", "what_changes": "the layer that covers the face", "about": "These values are gathered from the members' own records, and the series may have further members that aren't given here. A pair of members is compared in the methods that have both. The methods disagree on it if two put it in opposite orders, each by more than any stated margin, and it's otherwise too close to tell if one is within that margin. Signs are counted likewise. A percentage is null where the mean size is within the margin. Agreement between methods doesn't show that they're right.", "quantities": [{"quantity": "the top above the free molecule, in eV", "methods_and_checks": ["Plane-wave PAW DFT. rev-vdW-DF2 made the structures and vibrations, from starts that learned potentials proposed, and r²SCAN+rVV10, optB88-vdW and RPBE are single points on those structures. optB88-vdW is close kin to rev-vdW-DF2, so their agreement shows little. RPBE has no dispersion, so it binds large fragments too weakly, to the slab and to each other. A star marks what is adsorbed. Energies are electronic, with no zero-point energy unless they say so. PET-MAD ran with D3 dispersion. A covered cell keeps its whole layer, and no barrier to getting through that is counted. Against 15 barriers of small molecules on Ru, Rh, Ir and NiAl, derived from measurements (three are those of functionals that match molecular beams, one of them RPBE), the mean absolute error was 0.41 eV (46% of the mean size) in rev-vdW-DF2, 0.50 (55%) in r²SCAN+rVV10, 0.35 (39%) in optB88-vdW and 0.16 (18%) in RPBE. On average rev-vdW-DF2 put the 7 from the gas 0.56 eV (77%) too low, the 5 splittings on the surface 0.29 eV (31%) too low and the 3 recombinations 0.28 eV (22%) too high. In rev-vdW-DF2, 29 differences between them of over 0.2 eV (0.87 on average) were 58% off, and 86% had the right sign. So rev-vdW-DF2 missed our pass mark (0.2 eV and 25%, with differences under 50% off and 85% right in sign). RPBE met it. Trends between faces are barely tested. No measured case had a halogen, a precursor or a large ligand, or was on Mo or a silicide. That check is of clean faces. Among spectators only two values were checked, water's binding among O on Ru and CO's barrier to burning among O on Rh (with 0.44 of a layer, against the measured 0.5), and the mean absolute error was 0.18 eV (20% of the mean size) in rev-vdW-DF2, 0.33 (37%) in r²SCAN+rVV10, 0.18 (21%) in optB88-vdW and 0.27 (30%) in RPBE. These are too few for a pass."], "members": [{"member": "none", "rev-vdW-DF2": -1.31, "r²SCAN+rVV10": -1.54, "optB88-vdW": -1.36, "RPBE": -0.28}, {"member": "PhMe*, 2 in the cell, or 1.1 a nm² (PhMe is toluene, C7H8)", "note": "Its own record lists doubts.", "rev-vdW-DF2": -1.21, "r²SCAN+rVV10": -1.43, "optB88-vdW": -1.25, "RPBE": -0.09}, {"member": "(CH3)3CN*, 3 in the cell, or 1.7 a nm²", "note": "Its own record lists doubts.", "rev-vdW-DF2": -1.33, "r²SCAN+rVV10": -1.56, "optB88-vdW": -1.39, "RPBE": -0.24}, {"member": "C6H6*, 3 in the cell, or 1.7 a nm² (C6H6 is benzene, C6H6)", "note": "Its own record lists doubts.", "rev-vdW-DF2": -1.23, "r²SCAN+rVV10": -1.45, "optB88-vdW": -1.26, "RPBE": -0.17}, {"member": "PhEt*, 3 in the cell, or 1.7 a nm² (PhEt is ethylbenzene, C8H10)", "note": "Its own record lists doubts.", "rev-vdW-DF2": -1.18, "r²SCAN+rVV10": -1.4, "optB88-vdW": -1.24}, {"member": "CH2CHCHCH2*, 2 in the cell, or 1.8 a nm²", "note": "Its own record lists doubts. ", "rev-vdW-DF2": -1.19, "r²SCAN+rVV10": -1.39, "optB88-vdW": -1.27, "RPBE": -0.27}, {"member": "(Cp)*, 4 in the cell, or 2.3 a nm² (Cp is cyclopentadienyl, C5H5)", "note": "Its own record lists doubts.", "rev-vdW-DF2": -1.18, "r²SCAN+rVV10": -1.38, "optB88-vdW": -1.24, "RPBE": 0.03}, {"member": "(EtCp)*, 4 in the cell, or 2.3 a nm² (EtCp is ethylcyclopentadienyl, C7H9)", "note": "Its own record lists doubts.", "rev-vdW-DF2": -0.85, "r²SCAN+rVV10": -1.0, "optB88-vdW": -0.95, "RPBE": 0.24}, {"member": "acac*, 4 in the cell, or 2.3 a nm² (acac is acetylacetonate, C5H7O2)", "note": "Its own record lists doubts. ", "rev-vdW-DF2": -1.07, "r²SCAN+rVV10": -1.2, "optB88-vdW": -1.17, "RPBE": 0.11}, {"member": "CH2CHCH2*, 3 in the cell, or 2.7 a nm²", "note": "Its own record lists doubts.", "rev-vdW-DF2": -1.08, "r²SCAN+rVV10": -1.29, "optB88-vdW": -1.17}, {"member": "N(CH3)2*, 3 in the cell, or 2.7 a nm²", "note": "Its own record lists doubts.", "rev-vdW-DF2": -1.23, "r²SCAN+rVV10": -1.4, "optB88-vdW": -1.31, "RPBE": -0.24}, {"member": "(CH3)3CN*, 5 in the cell, or 2.9 a nm²", "note": "Its own record lists doubts.", "rev-vdW-DF2": -0.9, "r²SCAN+rVV10": -1.15, "optB88-vdW": -0.96, "RPBE": 0.48}, {"member": "PF3*, 4 in the cell, or 3.6 a nm²", "note": "Its own record lists doubts.", "rev-vdW-DF2": -1.47, "r²SCAN+rVV10": -1.67, "optB88-vdW": -1.55, "RPBE": -0.38}, {"member": "N(CH3)2*, 5 in the cell, or 4.5 a nm²", "note": "Its own record lists doubts. ", "r²SCAN+rVV10": -0.87, "optB88-vdW": -0.76, "RPBE": 0.67}, {"member": "Br*, 6 in the cell, or 5.3 a nm²", "note": "Its own record lists doubts.", "rev-vdW-DF2": -0.68, "r²SCAN+rVV10": -0.88, "optB88-vdW": -0.71, "RPBE": 0.45}, {"member": "Cl*, 6 in the cell, or 5.3 a nm²", "note": "Its own record lists doubts. ", "rev-vdW-DF2": -0.67, "r²SCAN+rVV10": -0.82, "optB88-vdW": -0.74, "RPBE": 0.31}, {"member": "I*, 6 in the cell, or 5.3 a nm²", "note": "Its own record lists doubts.", "rev-vdW-DF2": -0.68, "r²SCAN+rVV10": -0.92, "optB88-vdW": -0.67, "RPBE": 0.5}, {"member": "O*, 7 in the cell, or 6.2 a nm²", "note": "Its own record lists doubts.", "rev-vdW-DF2": -0.85, "r²SCAN+rVV10": -1.05, "optB88-vdW": -0.84, "RPBE": 0.17}, {"member": "CO*, 8 in the cell, or 7.1 a nm²", "note": "On the lowest proposed path DFT found no saddle, and its start relaxed straight to the products. Its own record lists doubts.", "rev-vdW-DF2": -1.11, "r²SCAN+rVV10": -1.27, "optB88-vdW": -1.32, "RPBE": -0.21}, {"member": "F*, 8 in the cell, or 7.1 a nm²", "note": "Its own record lists doubts. ", "rev-vdW-DF2": -0.91, "r²SCAN+rVV10": -1.25, "optB88-vdW": -0.91, "RPBE": 0.22}, {"member": "Cl*, 10 in the cell, or 8.9 a nm²", "note": "Its own record lists doubts. ", "rev-vdW-DF2": 0.25, "r²SCAN+rVV10": -0.01, "optB88-vdW": 0.29, "RPBE": 1.7}, {"member": "CO*, 12 in the cell, or 10.7 a nm²", "note": "Its own record lists doubts.", "rev-vdW-DF2": 0.06, "r²SCAN+rVV10": -0.24, "optB88-vdW": 0.15, "RPBE": 2.0}, {"member": "F*, 12 in the cell, or 10.7 a nm²", "note": "On the lowest proposed path DFT found no saddle, and its start relaxed straight to the products. Its own record lists doubts. ", "rev-vdW-DF2": -0.96, "r²SCAN+rVV10": -1.16, "optB88-vdW": -0.98}, {"member": "O*, 12 in the cell, or 10.7 a nm²", "note": "Its own record lists doubts. ", "r²SCAN+rVV10": -0.13, "RPBE": 1.26}]}]}